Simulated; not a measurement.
{"formula": "Fe2O3", "space_group": "Cmcm", "property": "magnetic ordering temperature, exchange couplings and magnons", "method": {"name": "r²SCAN linear response, with a classical Monte Carlo", "program": "The DFT code and UppASD 6.0.2"}, "notes": ["The spins are turned slightly, with all the electrons free to relax, and the energy is mapped on E = −Σ J e·e over pairs of unit vectors, so a positive J favours parallel spins.", "The response leaves out the U with which the crystal was relaxed.", "The Curie–Weiss temperature is much rougher than an ordering temperature, and can have the wrong sign where couplings compete.", "A coupling's neighbours are the number of such pairs that an atom of its first site has, on average.", "With the same couplings, quantum spins S would have mean-field and Curie–Weiss temperatures (S + 1)/S times as large as these classical ones.", "An element's sites are numbered as they come in the structure.", "The remaining notes are on the crystal's structure and ground state.", "In our tests on oxides, the gap in r²SCAN with a U missed measured ones by 0.5 eV on average, and was about as often too wide as too narrow.", "r²SCAN+U can choose the wrong magnetic order, or give one to a crystal that really has none."], "structure": {"cell": {"a": 2.816, "b": 9.438, "c": 7.19}, "sites": [["Fe", "4a", 0, 0, 0], ["Fe", "4c", 0, 0.2461, 0.25], ["O", "4c", 0, 0.8963, 0.25], ["O", "8f", 0, 0.3616, 0.5761]], "relaxed_in": "r²SCAN+U (U = 2.5 eV on Fe)", "starting_structure": "a calculated one from the Materials Project"}, "values": {"curie_temperature_K": 498, "mean_field_temperature_K": 675, "curie_weiss_temperature_K": -741, "model_keeps_the_order": true, "magnon_bandwidth_meV": 106, "mean_spins_with_what_they_induce_μB": {"Fe1": 4.73, "Fe2": 4.73}, "chief_couplings": [{"pair": "Fe1–Fe1", "distance_Å": 2.82, "neighbours": 2, "spins": "parallel", "J_meV": -5.3}, {"pair": "Fe1–Fe1", "distance_Å": 3.59, "neighbours": 2, "spins": "parallel", "J_meV": -14.6}, {"pair": "Fe2–Fe2", "distance_Å": 2.82, "neighbours": 2, "spins": "parallel", "J_meV": 13.7}, {"pair": "Fe2–Fe2", "distance_Å": 3.86, "neighbours": 4, "spins": "parallel", "J_meV": -1.7}, {"pair": "Fe2–Fe2", "distance_Å": 8.14, "neighbours": 4, "spins": "parallel", "J_meV": 2.8}, {"pair": "Fe1–Fe2", "distance_Å": 2.94, "neighbours": 2, "spins": "opposed", "J_meV": 6.9}, {"pair": "Fe1–Fe2", "distance_Å": 3.31, "neighbours": 4, "spins": "opposed", "J_meV": -12.2}, {"pair": "Fe1–Fe2", "distance_Å": 4.07, "neighbours": 4, "spins": "opposed", "J_meV": -34.8}]}, "measured": ["Measured on Fe2O3 (γ, spinel, Fd-3m): Curie temperature 680 °C.", "Measured on Fe2O3 (maghemite): Curie temperature 948 K.", "Measured on Fe2O3 (γ): Curie temperature 985 K.", "Measured on Fe2O3 (hematite, R-3c): Curie-Weiss temperature -2000 K.", "Measured on Fe2O3 (hematite, R-3c): Curie-Weiss temperature -2940 K."], "ground_state": {"method": "r²SCAN+U", "program": "dft", "energy_above_hull_meV_per_atom": 176, "magnetic_order": "ferrimagnetic"}, "notes_on_the_results": {"notes": ["In this calculation it is an insulator.", "All of one atom's couplings add up to: Fe1 +131, Fe2 +210 meV. In such a sum each counts as positive where it favours this order. The model fades them out between 7 and 14 Å, and each sum is of the faded ones, though the chief couplings are given whole. In the model, parallel spins lie 181 meV per spin above this order, with the structure held.", "In the model this order is stable against every small turn, so no spiral, canting or other order lies lower.", "The magnons are from linear spin-wave theory without anisotropy, and long waves travel at 33 km/s in the fastest direction and 18 in the slowest.", "The response is on a k-mesh of 324 points, with a smearing of 0.05 eV.", "For Cr, Mn, Fe and Ni, r²SCAN's couplings are usually too strong (judging by Alaei et al., arXiv:2504.15764). Classical spins order too low, which partly hides that in the temperature.", "The remaining notes are on the crystal's structure and ground state.", "The crystal lies 176 meV per atom above another structure of this formula, a measured one (COD 2101167) in space group R-3c.", "Its opposed Fe moments are equal, as in an antiferromagnet, and it counts as ferrimagnetic only because no symmetry relates their sites."]}, "run_times": {"this_property": ["r²SCAN single point (10 atoms, 160 k-points, spin-polarised, light settings): 9 s on 4 vCPUs (AMD EPYC).", "r²SCAN single point with exchange couplings (10 atoms, 324 k-points, spin-polarised): 4.2 min on 16 vCPUs (Intel Xeon).", "UppASD, classical Heisenberg Monte Carlo temperature scan with the model's ground state and spin waves (4 spins and 952 couplings per cell, supercells of some thousands of spins): 3.8 min on 2 vCPUs (AMD EPYC).", "Together these used 76 vCPU-minutes."]}}